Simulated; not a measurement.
{"formula": "Sc5In6", "space_group": "Immm", "property": "magnetic moments under pressure", "method": {"name": "r²SCAN, from cells of slightly less and more volume with the shape and atoms relaxed, at 0 K", "program": "dft", "known_error": "In our tests of r²SCAN on three strongly magnetic metals, the net moment's fall with pressure was within 12% of the measured one in two of them, but three times too small in YFe₂, and in 29 crystals whose d ln m/d ln V was 1 or more, another meta-GGA found no magnetic order in half, and typically differed by a factor of two in the rest."}, "caution": "The crystal's structure or ground state is in some doubt; see the notes after the results.", "values": {"log_moment_slope_with_log_volume": -0.71, "hydrostatic_bulk_modulus_GPa": 62.4}, "structure": {"cell": {"a": 4.958, "b": 7.019, "c": 14.78}, "sites": [["Sc", "2a", 0, 0, 0], ["Sc", "4i", 0, 0, 0.3201], ["Sc", "4j", 0.5, 0, 0.158], ["In", "4h", 0, 0.214, 0.5], ["In", "8l", 0, 0.27, 0.1565]], "relaxed_in": "r²SCAN", "starting_structure": "a calculated one from the Alexandria database"}, "ground_state": {"method": "r²SCAN", "program": "dft", "energy_above_hull_meV_per_atom": 67, "magnetic_order": "ferromagnetic", "kind_of_order_is_decided_in_this_method": false}, "notes_on_the_results": {"notes": ["With 2% less and more volume (steps of 0.02 in ln V), and the shape and atoms relaxed, in the same magnetic order, the pressure changes by +1.30 and −1.19 GPa, which is a bulk modulus of 62.4 GPa. Each 1% of volume changes a by 0.38%, b by 0.14% and c by 0.48%.", "The integral of the spin density's size, which is 0.14 μB per atom, changes by +1.36% when squeezed and by −1.49% when stretched, so d ln m/d ln V is −0.71. The net moment changes by +0.030 and −0.029 μB per formula unit.", "The remaining notes are on the crystal's structure and ground state.", "The magnetic order is undecided, since the lowest states are too close to rank with confidence. DFT often gives a metal weak moments that the real one lacks, so this one's may not be real."]}, "run_times": {"this_property": ["r²SCAN relaxation in a fixed cell, 6 runs (11 atoms, 360 k-points, spin-polarised): from 19 s (2 steps) to 68 s (4 steps) on 16 vCPUs (AMD EPYC), summing to 3.6 min."]}}